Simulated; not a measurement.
{"series": "A free film of a compound in the phase polar orthorhombic (Pca2₁) with (011) faces, 6 layers of cations thick, at its crystal's own lattice, with 1 × (OH⁻ added on the polarisation's positive face and H⁺ added on its negative one) in the cell", "what_changes": "the compound", "about": "These values are gathered from the members' own records, and the series may have further members that aren't given here. A pair of members is compared in the methods that have both. The methods disagree on it if two put it in opposite orders, each by more than any stated margin, and it's otherwise too close to tell if one is within that margin. Signs are counted likewise. A percentage is null where the mean size is within the margin. Agreement between methods doesn't show that they're right.", "quantities": [{"quantity": "the mean surface energy of its two faces, against free H2O at 0 K, in J/m²", "methods_and_checks": ["Single points, in VASP unless another code is named, on r²SCAN+rVV10 structures that the learned potential PET-MAD searched, at 0 K with static nuclei. One-shot HSE06 is HSE06's energy and levels on r²SCAN+rVV10's orbitals, without self-consistency. It hasn't been checked against measurements. A search with twice the effort, from another seed, found a lower form, by over 0.02 J/m², in 3 of 34 films with an ending or moved ions that keep their phase. The largest gain was 0.09 J/m², or 8% of their mean surface energy. The records give the forms so found, but a film with no such start may have missed as much."], "members": [{"member": "HfO2", "note": "The bare film that its change counts from is only metastable, 0.52 J/m² over one that has left the phase, in r²SCAN+rVV10.", "r²SCAN+rVV10": 1.476, "r²SCAN": 1.245, "PBEsol": 1.15, "LDA": 1.311, "one-shot HSE06": 1.137, "HSE06": 1.132}, {"member": "ZrO2", "note": "The bare film that its change counts from is only metastable, 0.50 J/m² over one that has left the phase, in r²SCAN+rVV10.", "r²SCAN+rVV10": 1.342, "r²SCAN": 1.131, "PBEsol": 1.053, "LDA": 1.213, "one-shot HSE06": 1.052, "HSE06": 1.05}, {"member": "Hf0.5Zr0.5O2", "note": "The bare film that its change counts from lies on another cut of the crystal, so that change includes rearranging the film from one cut to the other. The bare film that its change counts from is only metastable, 0.51 J/m² over one that has left the phase, in r²SCAN+rVV10.", "r²SCAN+rVV10": 1.398, "r²SCAN": 1.178, "PBEsol": 1.092, "LDA": 1.252, "one-shot HSE06": 1.087, "HSE06": 1.084}], "agreement": {"margin": 0.02, "all methods": {"on_each_member's_sign": {"agree": 3, "disagree": 0}, "on_each_pair's_order": {"agree": 3, "disagree": 0}}, "r²SCAN against r²SCAN+rVV10": {"on_each_member's_sign": {"agree": 3, "disagree": 0}, "on_each_pair's_order": {"agree": 3, "disagree": 0}, "mean_difference": -0.221, "mean_absolute_difference_as_percent_of_the_mean_size": 15.7, "mean_absolute_difference_in_changes_between_members_as_percent_of_their_mean_size": 14.9}, "PBEsol against r²SCAN+rVV10": {"on_each_member's_sign": {"agree": 3, "disagree": 0}, "on_each_pair's_order": {"agree": 3, "disagree": 0}, "mean_difference": -0.307, "mean_absolute_difference_as_percent_of_the_mean_size": 21.8, "mean_absolute_difference_in_changes_between_members_as_percent_of_their_mean_size": 27.6}, "LDA against r²SCAN+rVV10": {"on_each_member's_sign": {"agree": 3, "disagree": 0}, "on_each_pair's_order": {"agree": 3, "disagree": 0}, "mean_difference": -0.147, "mean_absolute_difference_as_percent_of_the_mean_size": 10.4, "mean_absolute_difference_in_changes_between_members_as_percent_of_their_mean_size": 26.9}, "one-shot HSE06 against r²SCAN+rVV10": {"on_each_member's_sign": {"agree": 3, "disagree": 0}, "on_each_pair's_order": {"agree": 3, "disagree": 0}, "mean_difference": -0.313, "mean_absolute_difference_as_percent_of_the_mean_size": 22.3, "mean_absolute_difference_in_changes_between_members_as_percent_of_their_mean_size": 36.6}, "HSE06 against r²SCAN+rVV10": {"on_each_member's_sign": {"agree": 3, "disagree": 0}, "on_each_pair's_order": {"agree": 3, "disagree": 0}, "mean_difference": -0.317, "mean_absolute_difference_as_percent_of_the_mean_size": 22.5, "mean_absolute_difference_in_changes_between_members_as_percent_of_their_mean_size": 38.8}}}, {"quantity": "the film's energy over the compound's usual crystal, against free H2O at 0 K, in meV per cation", "methods_and_checks": ["Single points, in VASP unless another code is named, on r²SCAN+rVV10 structures that the learned potential PET-MAD searched, at 0 K with static nuclei. One-shot HSE06 is HSE06's energy and levels on r²SCAN+rVV10's orbitals, without self-consistency. It hasn't been checked against measurements. A search with twice the effort, from another seed, found a lower form, by over 0.02 J/m², in 3 of 34 films with an ending or moved ions that keep their phase. The largest gain was 0.09 J/m², or 8% of their mean surface energy. The records give the forms so found, but a film with no such start may have missed as much."], "members": [{"member": "HfO2", "note": "The bare film that its change counts from is only metastable, 0.52 J/m² over one that has left the phase, in r²SCAN+rVV10.", "r²SCAN+rVV10": 614.9, "r²SCAN": 542.9, "PBEsol": 504.5, "LDA": 555.2, "one-shot HSE06": 511.1, "HSE06": 509.8}, {"member": "ZrO2", "note": "The bare film that its change counts from is only metastable, 0.50 J/m² over one that has left the phase, in r²SCAN+rVV10.", "r²SCAN+rVV10": 562.9, "r²SCAN": 495.2, "PBEsol": 466.6, "LDA": 517.7, "one-shot HSE06": 476.6, "HSE06": 475.9}, {"member": "Hf0.5Zr0.5O2", "note": "The bare film that its change counts from lies on another cut of the crystal, so that change includes rearranging the film from one cut to the other. The bare film that its change counts from is only metastable, 0.51 J/m² over one that has left the phase, in r²SCAN+rVV10.", "r²SCAN+rVV10": 583.6, "r²SCAN": 514.0, "PBEsol": 481.1, "LDA": 531.4, "one-shot HSE06": 489.9, "HSE06": 489.1}], "agreement": {"margin": 3.0, "all methods": {"on_each_member's_sign": {"agree": 3, "disagree": 0}, "on_each_pair's_order": {"agree": 3, "disagree": 0}}, "r²SCAN against r²SCAN+rVV10": {"on_each_member's_sign": {"agree": 3, "disagree": 0}, "on_each_pair's_order": {"agree": 3, "disagree": 0}, "mean_difference": -69.8, "mean_absolute_difference_as_percent_of_the_mean_size": 11.9, "mean_absolute_difference_in_changes_between_members_as_percent_of_their_mean_size": 8.3}, "PBEsol against r²SCAN+rVV10": {"on_each_member's_sign": {"agree": 3, "disagree": 0}, "on_each_pair's_order": {"agree": 3, "disagree": 0}, "mean_difference": -103.0, "mean_absolute_difference_as_percent_of_the_mean_size": 17.6, "mean_absolute_difference_in_changes_between_members_as_percent_of_their_mean_size": 27.1}, "LDA against r²SCAN+rVV10": {"on_each_member's_sign": {"agree": 3, "disagree": 0}, "on_each_pair's_order": {"agree": 3, "disagree": 0}, "mean_difference": -52.4, "mean_absolute_difference_as_percent_of_the_mean_size": 8.9, "mean_absolute_difference_in_changes_between_members_as_percent_of_their_mean_size": 27.9}, "one-shot HSE06 against r²SCAN+rVV10": {"on_each_member's_sign": {"agree": 3, "disagree": 0}, "on_each_pair's_order": {"agree": 3, "disagree": 0}, "mean_difference": -94.6, "mean_absolute_difference_as_percent_of_the_mean_size": 16.1, "mean_absolute_difference_in_changes_between_members_as_percent_of_their_mean_size": 33.7}, "HSE06 against r²SCAN+rVV10": {"on_each_member's_sign": {"agree": 3, "disagree": 0}, "on_each_pair's_order": {"agree": 3, "disagree": 0}, "mean_difference": -95.5, "mean_absolute_difference_as_percent_of_the_mean_size": 16.3, "mean_absolute_difference_in_changes_between_members_as_percent_of_their_mean_size": 34.8}}}, {"quantity": "the film's gap, in eV", "methods_and_checks": ["Single points, in VASP unless another code is named, on r²SCAN+rVV10 structures that the learned potential PET-MAD searched, at 0 K with static nuclei. One-shot HSE06 is HSE06's energy and levels on r²SCAN+rVV10's orbitals, without self-consistency. The crystals' ionisation energies in HSE06, one-shot or self-consistent, against 9 from photoemission on oxides and GaN: 7% off on average (our mark is 10%), and 3 are too large in size; the changes between them are 71% off (mark 50%), and 24 of 27 go the right way. This missed our marks. A search with twice the effort, from another seed, found a lower form, by over 0.02 J/m², in 3 of 34 films with an ending or moved ions that keep their phase. The largest gain was 0.09 J/m², or 8% of their mean surface energy. The records give the forms so found, but a film with no such start may have missed as much. With hydrogen on the faces, the levels depend on which of several nearly tied arrangements is lowest. In 33 of our first 94 watered films with several forms, those within 0.1 eV of each other differed by over 0.5 eV in the vacuum's step, and by up to 1.9 eV, or 30% of an ionisation energy. One-shot gaps are wider than self-consistent ones by 10% in TiO2, 32% in CeO2, and within 5% of them in our other compounds that had both."], "members": [{"member": "HfO2", "note": "The bare film that its change counts from is only metastable, 0.52 J/m² over one that has left the phase, in r²SCAN+rVV10.", "r²SCAN+rVV10": 4.19, "one-shot HSE06": 5.3, "HSE06": 5.08}, {"member": "ZrO2", "note": "The bare film that its change counts from is only metastable, 0.50 J/m² over one that has left the phase, in r²SCAN+rVV10.", "r²SCAN+rVV10": 3.89, "one-shot HSE06": 5.08, "HSE06": 4.9}, {"member": "Hf0.5Zr0.5O2", "note": "The bare film that its change counts from lies on another cut of the crystal, so that change includes rearranging the film from one cut to the other. The bare film that its change counts from is only metastable, 0.51 J/m² over one that has left the phase, in r²SCAN+rVV10.", "r²SCAN+rVV10": 4.07, "one-shot HSE06": 5.27, "HSE06": 5.08}], "agreement": {"margin": 0.05, "all methods": {"on_each_member's_sign": {"agree": 3, "disagree": 0}, "on_each_pair's_order": {"agree": 2, "disagree": 0, "too_close_to_tell": 1}}, "one-shot HSE06 against r²SCAN+rVV10": {"on_each_member's_sign": {"agree": 3, "disagree": 0}, "on_each_pair's_order": {"agree": 2, "disagree": 0, "too_close_to_tell": 1}, "mean_difference": 1.17, "mean_absolute_difference_as_percent_of_the_mean_size": 28.8, "mean_absolute_difference_in_changes_between_members_as_percent_of_their_mean_size": 30.0}, "HSE06 against r²SCAN+rVV10": {"on_each_member's_sign": {"agree": 3, "disagree": 0}, "on_each_pair's_order": {"agree": 2, "disagree": 0, "too_close_to_tell": 1}, "mean_difference": 0.97, "mean_absolute_difference_as_percent_of_the_mean_size": 24.0, "mean_absolute_difference_in_changes_between_members_as_percent_of_their_mean_size": 40.0}}}, {"quantity": "the crystal's ionisation energy through the film's faces, as their mean, in eV", "methods_and_checks": ["Single points, in VASP unless another code is named, on r²SCAN+rVV10 structures that the learned potential PET-MAD searched, at 0 K with static nuclei. One-shot HSE06 is HSE06's energy and levels on r²SCAN+rVV10's orbitals, without self-consistency. The crystals' ionisation energies in HSE06, one-shot or self-consistent, against 9 from photoemission on oxides and GaN: 7% off on average (our mark is 10%), and 3 are too large in size; the changes between them are 71% off (mark 50%), and 24 of 27 go the right way. This missed our marks. A search with twice the effort, from another seed, found a lower form, by over 0.02 J/m², in 3 of 34 films with an ending or moved ions that keep their phase. The largest gain was 0.09 J/m², or 8% of their mean surface energy. The records give the forms so found, but a film with no such start may have missed as much. With hydrogen on the faces, the levels depend on which of several nearly tied arrangements is lowest. In 33 of our first 94 watered films with several forms, those within 0.1 eV of each other differed by over 0.5 eV in the vacuum's step, and by up to 1.9 eV, or 30% of an ionisation energy. One-shot gaps are wider than self-consistent ones by 10% in TiO2, 32% in CeO2, and within 5% of them in our other compounds that had both."], "members": [{"member": "HfO2", "note": "The bare film that its change counts from is only metastable, 0.52 J/m² over one that has left the phase, in r²SCAN+rVV10.", "r²SCAN+rVV10": 6.86, "one-shot HSE06": 7.61, "HSE06": 7.61}, {"member": "ZrO2", "note": "The bare film that its change counts from is only metastable, 0.50 J/m² over one that has left the phase, in r²SCAN+rVV10.", "r²SCAN+rVV10": 6.71, "one-shot HSE06": 7.45, "HSE06": 7.45}, {"member": "Hf0.5Zr0.5O2", "note": "The bare film that its change counts from lies on another cut of the crystal, so that change includes rearranging the film from one cut to the other. The bare film that its change counts from is only metastable, 0.51 J/m² over one that has left the phase, in r²SCAN+rVV10.", "r²SCAN+rVV10": 6.81, "one-shot HSE06": 7.56, "HSE06": 7.55}], "agreement": {"margin": 0.05, "all methods": {"on_each_member's_sign": {"agree": 3, "disagree": 0}, "on_each_pair's_order": {"agree": 2, "disagree": 0, "too_close_to_tell": 1}}, "one-shot HSE06 against r²SCAN+rVV10": {"on_each_member's_sign": {"agree": 3, "disagree": 0}, "on_each_pair's_order": {"agree": 2, "disagree": 0, "too_close_to_tell": 1}, "mean_difference": 0.747, "mean_absolute_difference_as_percent_of_the_mean_size": 11.0, "mean_absolute_difference_in_changes_between_members_as_percent_of_their_mean_size": 6.7}, "HSE06 against r²SCAN+rVV10": {"on_each_member's_sign": {"agree": 3, "disagree": 0}, "on_each_pair's_order": {"agree": 2, "disagree": 0, "too_close_to_tell": 1}, "mean_difference": 0.743, "mean_absolute_difference_as_percent_of_the_mean_size": 10.9, "mean_absolute_difference_in_changes_between_members_as_percent_of_their_mean_size": 6.7}}}, {"quantity": "the energy of the change from the bare film, against free H2O at 0 K, in eV for each pair of charges", "methods_and_checks": ["Single points, in VASP unless another code is named, on r²SCAN+rVV10 structures that the learned potential PET-MAD searched, at 0 K with static nuclei. One-shot HSE06 is HSE06's energy and levels on r²SCAN+rVV10's orbitals, without self-consistency. It hasn't been checked against measurements. A search with twice the effort, from another seed, found a lower form, by over 0.02 J/m², in 3 of 34 films with an ending or moved ions that keep their phase. The largest gain was 0.09 J/m², or 8% of their mean surface energy. The records give the forms so found, but a film with no such start may have missed as much."], "members": [{"member": "HfO2", "note": "The bare film that its change counts from is only metastable, 0.52 J/m² over one that has left the phase, in r²SCAN+rVV10.", "r²SCAN+rVV10": -3.487, "r²SCAN": -3.32, "PBEsol": -3.194, "LDA": -3.612, "one-shot HSE06": -3.084, "HSE06": -3.075}, {"member": "ZrO2", "note": "The bare film that its change counts from is only metastable, 0.50 J/m² over one that has left the phase, in r²SCAN+rVV10.", "r²SCAN+rVV10": -3.148, "r²SCAN": -2.992, "PBEsol": -2.889, "LDA": -3.31, "one-shot HSE06": -2.807, "HSE06": -2.815}, {"member": "Hf0.5Zr0.5O2", "note": "The bare film that its change counts from lies on another cut of the crystal, so that change includes rearranging the film from one cut to the other. The bare film that its change counts from is only metastable, 0.51 J/m² over one that has left the phase, in r²SCAN+rVV10.", "r²SCAN+rVV10": -3.341, "r²SCAN": -3.187, "PBEsol": -3.081, "LDA": -3.508, "one-shot HSE06": -3.008, "HSE06": -2.995}], "agreement": {"margin": 0.03, "all methods": {"on_each_member's_sign": {"agree": 3, "disagree": 0}, "on_each_pair's_order": {"agree": 3, "disagree": 0}}, "r²SCAN against r²SCAN+rVV10": {"on_each_member's_sign": {"agree": 3, "disagree": 0}, "on_each_pair's_order": {"agree": 3, "disagree": 0}, "mean_difference": 0.159, "mean_absolute_difference_as_percent_of_the_mean_size": 4.8, "mean_absolute_difference_in_changes_between_members_as_percent_of_their_mean_size": 3.8}, "PBEsol against r²SCAN+rVV10": {"on_each_member's_sign": {"agree": 3, "disagree": 0}, "on_each_pair's_order": {"agree": 3, "disagree": 0}, "mean_difference": 0.271, "mean_absolute_difference_as_percent_of_the_mean_size": 8.1, "mean_absolute_difference_in_changes_between_members_as_percent_of_their_mean_size": 10.0}, "LDA against r²SCAN+rVV10": {"on_each_member's_sign": {"agree": 3, "disagree": 0}, "on_each_pair's_order": {"agree": 3, "disagree": 0}, "mean_difference": -0.151, "mean_absolute_difference_as_percent_of_the_mean_size": 4.6, "mean_absolute_difference_in_changes_between_members_as_percent_of_their_mean_size": 12.4}, "one-shot HSE06 against r²SCAN+rVV10": {"on_each_member's_sign": {"agree": 3, "disagree": 0}, "on_each_pair's_order": {"agree": 3, "disagree": 0}, "mean_difference": 0.359, "mean_absolute_difference_as_percent_of_the_mean_size": 10.8, "mean_absolute_difference_in_changes_between_members_as_percent_of_their_mean_size": 20.6}, "HSE06 against r²SCAN+rVV10": {"on_each_member's_sign": {"agree": 3, "disagree": 0}, "on_each_pair's_order": {"agree": 3, "disagree": 0}, "mean_difference": 0.364, "mean_absolute_difference_as_percent_of_the_mean_size": 10.9, "mean_absolute_difference_in_changes_between_members_as_percent_of_their_mean_size": 23.3}}}, {"quantity": "the mean surface stress, in N/m", "methods_and_checks": ["Single points, in VASP unless another code is named, on r²SCAN+rVV10 structures that the learned potential PET-MAD searched, at 0 K with static nuclei. One-shot HSE06 is HSE06's energy and levels on r²SCAN+rVV10's orbitals, without self-consistency. It hasn't been checked against measurements. A search with twice the effort, from another seed, found a lower form, by over 0.02 J/m², in 3 of 34 films with an ending or moved ions that keep their phase. The largest gain was 0.09 J/m², or 8% of their mean surface energy. The records give the forms so found, but a film with no such start may have missed as much."], "members": [{"member": "HfO2", "note": "The bare film that its change counts from is only metastable, 0.52 J/m² over one that has left the phase, in r²SCAN+rVV10.", "r²SCAN+rVV10": 1.89}, {"member": "ZrO2", "note": "The bare film that its change counts from is only metastable, 0.50 J/m² over one that has left the phase, in r²SCAN+rVV10.", "r²SCAN+rVV10": 1.78}, {"member": "Hf0.5Zr0.5O2", "note": "The bare film that its change counts from lies on another cut of the crystal, so that change includes rearranging the film from one cut to the other. The bare film that its change counts from is only metastable, 0.51 J/m² over one that has left the phase, in r²SCAN+rVV10.", "r²SCAN+rVV10": 1.78}]}, {"quantity": "the vacuum's level beside the polarisation's negative face, over that beside its positive one, in eV", "methods_and_checks": ["Single points, in VASP unless another code is named, on r²SCAN+rVV10 structures that the learned potential PET-MAD searched, at 0 K with static nuclei. One-shot HSE06 is HSE06's energy and levels on r²SCAN+rVV10's orbitals, without self-consistency. It hasn't been checked against measurements. A search with twice the effort, from another seed, found a lower form, by over 0.02 J/m², in 3 of 34 films with an ending or moved ions that keep their phase. The largest gain was 0.09 J/m², or 8% of their mean surface energy. The records give the forms so found, but a film with no such start may have missed as much. With hydrogen on the faces, the levels depend on which of several nearly tied arrangements is lowest. In 33 of our first 94 watered films with several forms, those within 0.1 eV of each other differed by over 0.5 eV in the vacuum's step, and by up to 1.9 eV, or 30% of an ionisation energy."], "members": [{"member": "HfO2", "note": "The bare film that its change counts from is only metastable, 0.52 J/m² over one that has left the phase, in r²SCAN+rVV10.", "r²SCAN+rVV10": -1.18, "r²SCAN": -1.19, "PBEsol": -1.05, "LDA": -0.99}, {"member": "ZrO2", "note": "The bare film that its change counts from is only metastable, 0.50 J/m² over one that has left the phase, in r²SCAN+rVV10.", "r²SCAN+rVV10": -1.02, "r²SCAN": -1.03, "PBEsol": -0.89, "LDA": -0.86}, {"member": "Hf0.5Zr0.5O2", "note": "The bare film that its change counts from lies on another cut of the crystal, so that change includes rearranging the film from one cut to the other. The bare film that its change counts from is only metastable, 0.51 J/m² over one that has left the phase, in r²SCAN+rVV10.", "r²SCAN+rVV10": -1.15, "r²SCAN": -1.16, "PBEsol": -1.02, "LDA": -0.97}], "agreement": {"margin": 0.05, "all methods": {"on_each_member's_sign": {"agree": 3, "disagree": 0}, "on_each_pair's_order": {"agree": 2, "disagree": 0, "too_close_to_tell": 1}}, "r²SCAN against r²SCAN+rVV10": {"on_each_member's_sign": {"agree": 3, "disagree": 0}, "on_each_pair's_order": {"agree": 2, "disagree": 0, "too_close_to_tell": 1}, "mean_difference": -0.01, "mean_absolute_difference_as_percent_of_the_mean_size": 0.9, "mean_absolute_difference_in_changes_between_members_as_percent_of_their_mean_size": 0.0}, "PBEsol against r²SCAN+rVV10": {"on_each_member's_sign": {"agree": 3, "disagree": 0}, "on_each_pair's_order": {"agree": 2, "disagree": 0, "too_close_to_tell": 1}, "mean_difference": 0.13, "mean_absolute_difference_as_percent_of_the_mean_size": 11.6, "mean_absolute_difference_in_changes_between_members_as_percent_of_their_mean_size": 0.0}, "LDA against r²SCAN+rVV10": {"on_each_member's_sign": {"agree": 3, "disagree": 0}, "on_each_pair's_order": {"agree": 2, "disagree": 0, "too_close_to_tell": 1}, "mean_difference": 0.177, "mean_absolute_difference_as_percent_of_the_mean_size": 15.8, "mean_absolute_difference_in_changes_between_members_as_percent_of_their_mean_size": 18.7}}}, {"quantity": "the polar shift in the film's middle, as a percentage of the crystal's", "methods_and_checks": ["Single points, in VASP unless another code is named, on r²SCAN+rVV10 structures that the learned potential PET-MAD searched, at 0 K with static nuclei. One-shot HSE06 is HSE06's energy and levels on r²SCAN+rVV10's orbitals, without self-consistency. It hasn't been checked against measurements. A search with twice the effort, from another seed, found a lower form, by over 0.02 J/m², in 3 of 34 films with an ending or moved ions that keep their phase. The largest gain was 0.09 J/m², or 8% of their mean surface energy. The records give the forms so found, but a film with no such start may have missed as much. With hydrogen on the faces, the levels depend on which of several nearly tied arrangements is lowest. In 33 of our first 94 watered films with several forms, those within 0.1 eV of each other differed by over 0.5 eV in the vacuum's step, and by up to 1.9 eV, or 30% of an ionisation energy."], "members": [{"member": "HfO2", "note": "The bare film that its change counts from is only metastable, 0.52 J/m² over one that has left the phase, in r²SCAN+rVV10.", "r²SCAN+rVV10": 109.0}, {"member": "ZrO2", "note": "The bare film that its change counts from is only metastable, 0.50 J/m² over one that has left the phase, in r²SCAN+rVV10.", "r²SCAN+rVV10": 110.0}, {"member": "Hf0.5Zr0.5O2", "note": "The bare film that its change counts from lies on another cut of the crystal, so that change includes rearranging the film from one cut to the other. The bare film that its change counts from is only metastable, 0.51 J/m² over one that has left the phase, in r²SCAN+rVV10.", "r²SCAN+rVV10": 107.0}]}]}